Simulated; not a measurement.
{"formula": "Sn2O3", "space_group": "R-3", "property": "one free layer's structure and bands, and the energy to peel it off the crystal", "method": {"name": "r²SCAN+rVV10, with HSE06 for the gap that is marked so", "program": "dft", "known_error": "In our tests its exfoliation energies lay within the wide scatter of measurements for three crystals and 35% under the one measurement for a fourth, the gaps of 11 monolayers were on average a fifth narrower than tunnelling spectra give on a substrate (which itself narrows them), and the ionisation energies of three dichalcogenides were within 0.15 eV of the usual values on a substrate, so that with the narrow gaps their affinities came out 0.4 to 0.6 eV too large, while wide-gap BN's ionisation energy was 1.5 eV too small. Those tests were all without HSE06."}, "notes": ["The layer's other figures leave out spin–orbit coupling.", "The layer was relaxed with about 14 Å of vacuum between its images, keeping its symmetry, and wasn't tested for distortions or unstable vibrations. Its cell is converged to about 0.3% by its stress, with any steps made between relaxations in fixed cells.", "The space group and the ground state are the bulk crystal's, as are the sizes of the errors in the later notes, though their warnings about the method hold for the layer too.", "The remaining notes are on the crystal's structure and ground state.", "The gap in r²SCAN+rVV10 is typically 20 to 30% too narrow, by our tests."], "caution": "Some of these results are doubtful; see the notes after them.", "structure": {"free_layer": {"layer_group_in_its_standard_setting": "p-31m", "cell": {"a": 5.314, "b": 5.314, "gamma": 120.0}, "columns": ["element", "x", "y", "height_Å"], "atoms": [["Sn", 0.0, 0.0, -2.21], ["Sn", 0.3333, 0.6667, 0.0], ["Sn", 0.6667, 0.3333, 0.0], ["Sn", 0.0, 0.0, 2.21], ["O", 0.0, 0.6532, -1.116], ["O", 0.3468, 0.3468, -1.116], ["O", 0.6532, 0.0, -1.116], ["O", 0.0, 0.3468, 1.116], ["O", 0.3468, 0.0, 1.116], ["O", 0.6532, 0.6532, 1.116]], "relaxed_in": "r²SCAN+rVV10"}, "bulk_crystal": {"cell": {"a": 5.314, "c": 20.6}, "sites": [["Sn", "6c", 0, 0, 0.1072], ["Sn", "6c", 0, 0, 0.3331], ["O", "18f", 0.0009, 0.3472, 0.0541]], "relaxed_in": "r²SCAN+rVV10", "starting_structure": "a calculated one from the Open Quantum Materials Database"}}, "values": {"exfoliation_energy_meV_per_Å2": 15.1, "exfoliation_energy_meV_per_atom": 37, "layer_band_gap_eV": 3.41, "layer_gap_is_direct": false, "layer_least_direct_gap_eV": 3.6, "layer_valence_top_at": "K", "layer_conduction_bottom_at": "Γ", "layer_band_gap_hse06_eV": 3.97, "layer_band_gap_with_spin_orbit_eV": 3.39, "layer_ionisation_energy_eV": 5.9, "layer_electron_affinity_eV": 2.49, "layer_magnetic_order": "none", "layer_thickness_between_outermost_nuclei_Å": 4.42, "layer_strain_when_freed_percent": 0.0, "layer_spacing_in_the_crystal_Å": 6.87, "shortest_contact_between_layers_Å": 3.93}, "ground_state": {"method": "r²SCAN+rVV10", "program": "dft", "energy_above_hull_meV_per_atom": 85, "magnetic_order": "none"}, "notes_on_the_results": {"notes": ["Where the edges lie is less sure than the gap, since other valleys may come close.", "In HSE06, by the DFT code, at the same positions and without spin–orbit coupling, the layer's gap is 3.97 eV, indirect by 0.23 eV. The crystal's gap in HSE06 is 3.21 eV.", "In the DFT code's r²SCAN+rVV10, the layer's gap is 3.39 eV with spin–orbit coupling and 3.41 eV without.", "The shortest contact between the crystal's layers is Sn–Sn, which may be partly a chemical bond, unlike those in the van der Waals crystals of our tests.", "The remaining notes are on the crystal's structure and ground state.", "Only estimates put some other structures of this formula higher, so one may still be lower. They rest partly on a stored DFT result in the DFT code's r²SCAN, shifted by a fit to the scale of the DFT code's r²SCAN+rVV10, and partly on a structure that a learned potential relaxed, and DFT didn't."]}, "run_times": {"this_property": ["r²SCAN+rVV10 single point, 5 runs (10 atoms): from 12 s (25 k-points, cell with vacuum) to 16 s (100 k-points) on 4 vCPUs (AMD EPYC), summing to 67 s.", "r²SCAN+rVV10 relaxation in a fixed cell, 2 runs (10 atoms, 25 k-points, cell with vacuum): 28 s (3 steps) and 37 s (4 steps) on 4 vCPUs (AMD EPYC).", "r²SCAN+rVV10 single point with band energies, 2 runs (10 atoms, 25 k-points, bands at 39 k-points, cell with vacuum): 9 s each on 16 vCPUs (AMD EPYC).", "r²SCAN+rVV10 single point with band energies, 2 runs (10 atoms, 25 k-points, bands at 13 k-points, cell with vacuum): 17 to 18 s each on 4 vCPUs (AMD EPYC).", "HSE06 single point with band energies, 2 runs (10 atoms): 33 s (16 k-points, bands at 2 k-points, cell with vacuum) and 13 min (81 k-points, bands at 3 k-points) on 16 vCPUs (AMD EPYC).", "r²SCAN+rVV10+SOC single point with band energies (10 atoms, 32 k-points, bands at 9 k-points, cell with vacuum): 33 s on 16 vCPUs (AMD EPYC).", "Together these used 4.0 vCPU-hours."]}}